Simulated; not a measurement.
{"formula": "YGaTeO6", "space_group": "P-31c", "property": "lattice thermal conductivity", "of": {"temperature_K": 300}, "method": {"name": "the phonons' Boltzmann equation with three-phonon, four-phonon and isotope scattering, and wave-like tunnelling between branches, on forces from r²SCAN", "program": "The DFT code, phono3py 4.13 and FourPhonon 1.3, with our own scripts for the force constants", "known_error": "In our test of r²SCAN near 300 K on 44 crystals that are bonded in three dimensions, it lay typically 13% above single crystals' measured values and 50% above polycrystals', and one in ten was off by a factor of 2."}, "notes": ["The conductivity is a mean over directions, for the perfect lattice as it is at 0 K, whether or not that survives to this temperature.", "The force constants were fitted to the forces in 78 randomly displaced supercells, with Born charges found by perturbation theory with r²SCAN.", "The strongest bonds set the cubic forces' share, which says little of a loosely held atom.", "The carriers' medians are weighted by the heat that each mode carries, and that of the free path needn't be the product of the other two. These medians follow whichever modes still carry the heat, so more scattering can raise them.", "Branches are counted from the lowest at each wavevector.", "The phonons' mesh has 405 wavevectors, and a listed mode's share of the heat is that of all its equivalent wavevectors together. The modes nearest Γ also stand for the longer waves that the mesh misses, so their shares, and those of the lowest frequencies, depend on the mesh.", "Tunnelling between branches is in the conductivity, and is left out of the shares of the heat and of the medians.", "The crystal is taken as perfectly ordered, and any mixing of its elements on one kind of site, as in a solid solution, would usually lower the conductivity, and greatly if their masses differ widely.", "Wavevectors q are in the reciprocal axes of the conventional cell.", "The values leave out spin–orbit coupling.", "The remaining notes are on the crystal's structure and ground state.", "The gap in r²SCAN is typically 20 to 30% too narrow, by our tests."], "values": {"conductivity_W_per_m_K": 11, "conductivity_by_axis_W_per_m_K": {"a": 12, "b": 12, "c": 9.2}, "isotopically_pure_conductivity_W_per_m_K": 11, "conductivity_in_100_nm_grains_W_per_m_K": 6.6, "conductivity_by_axis_within_one_100_nm_grain_W_per_m_K": {"a": 7.1, "b": 7.1, "c": 5.8}, "frequency_below_which_heat_is_carried_in_100_nm_grains_cm-1": {"50%": 92, "90%": 227}, "percent_of_heat_by_the_lowest_three_branches_in_100_nm_grains": 54, "lattice_thermal_diffusivity_mm2_per_s": 4.3, "isochoric_heat_capacity_MJ_per_m3_K": 2.49, "heat_carriers": {"median_free_path_nm": 54, "median_speed_km_per_s": 3.4, "median_lifetime_ps": 13, "percent_of_heat_capacity_that_carries_half_the_heat": 1.0}, "frequency_below_which_heat_is_carried_cm-1": {"50%": 72, "90%": 170}, "percent_of_heat_by_frequency_cm-1": {"0 to 50": 22, "50 to 75": 32, "75 to 100": 16, "100 to 125": 13, "125 to 150": 5, "150 to 175": 2, "175 to 200": 2, "200 to 225": 1, "225 to 250": 2, "over 250": 5}, "percent_of_heat_by_branch": {"1": 24, "2": 22, "3": 22, "4": 6, "5": 9, "6": 3, "7 to 54": 14}, "modes_that_carry_the_most_heat": [{"branch": 3, "at": "q = (1/9, 0, 0)", "equivalent_wavevectors": 6, "frequency_cm-1": 60, "speed_km_per_s": 7.0, "lifetime_ps": 34, "percent_of_heat": 8.3}, {"branch": 1, "at": "q = (1/9, 0, 1/5)", "equivalent_wavevectors": 12, "frequency_cm-1": 37, "speed_km_per_s": 3.4, "lifetime_ps": 72, "percent_of_heat": 7.0}, {"branch": 3, "at": "q = (1/9, 0, 1/5)", "equivalent_wavevectors": 12, "frequency_cm-1": 73, "speed_km_per_s": 6.5, "lifetime_ps": 15, "percent_of_heat": 5.1}, {"branch": 2, "at": "q = (1/9, 0, 1/5)", "equivalent_wavevectors": 12, "frequency_cm-1": 39, "speed_km_per_s": 4.1, "lifetime_ps": 33, "percent_of_heat": 4.6}, {"branch": 3, "at": "q = (0, 0, 1/5)", "equivalent_wavevectors": 2, "frequency_cm-1": 40, "speed_km_per_s": 5.8, "lifetime_ps": 75, "percent_of_heat": 3.6}, {"branch": 1, "at": "q = (1/9, 0, 0)", "equivalent_wavevectors": 6, "frequency_cm-1": 26, "speed_km_per_s": 3.0, "lifetime_ps": 60, "percent_of_heat": 2.8}, {"branch": 2, "at": "q = (1/9, 0, 0)", "equivalent_wavevectors": 6, "frequency_cm-1": 36, "speed_km_per_s": 4.3, "lifetime_ps": 29, "percent_of_heat": 2.8}, {"branch": 5, "at": "q = (1/9, 0, 2/5)", "equivalent_wavevectors": 12, "frequency_cm-1": 96, "speed_km_per_s": 5.3, "lifetime_ps": 10, "percent_of_heat": 1.9}], "heat_capacity_weighted_anharmonic_linewidth_percent_of_frequency": 1.2, "cubic_forces_at_classical_thermal_displacements_percent_of_harmonic": 13, "four_phonon_percent_of_heat_carrying_phonons_scattering": 3, "tunnelling_percent_of_conductivity": 4}, "structure": {"cell": {"a": 5.101, "c": 9.781}, "sites": [["Y", "2b", 0, 0, 0], ["Ga", "2c", "1/3", "2/3", 0.25], ["Te", "2d", "2/3", "1/3", 0.25], ["O", "12i", 0.0085, 0.3665, 0.6402]], "relaxed_in": "r²SCAN", "starting_structure": "a calculated one from the Alexandria database"}, "ground_state": {"method": "r²SCAN", "program": "dft", "energy_above_hull_meV_per_atom": 0, "magnetic_order": "none"}, "notes_on_the_results": {"notes": ["The conductivity would be 3% higher without four-phonon scattering, and 1% higher in the relaxation-time approximation.", "Our own correction for the longest sound waves, which phono3py's mesh samples poorly, gives 14% of the conductivity.", "The grains' walls are taken to scatter every phonon. The conductivity in grains includes 0.40 W/(m K) of tunnelling, which was calculated again with the walls' scattering added to the modes' widths. The values by axis within one grain include tunnelling.", "Tunnelling isn't calculated again for the mean values without four-phonon scattering and with one isotope of each element, but is held at 0.40 W/(m K).", "By the fitted force constants, the lowest optical mode at Γ is 102 cm⁻¹, moving the atoms mostly perpendicular to c, with 44% of its kinetic energy on Te, 30% on O and 26% on Ga; and the lowest mode of the waves that double the cell, at M, is 62 cm⁻¹, with 47% of its kinetic energy on Y, 24% on Te, 16% on Ga and 13% on O. A mode can be low because its atoms are heavy, so these shares needn't show which atom is held most loosely.", "A separate calculation of its harmonic spectrum, by frozen waves, found no imaginary mode at its own wavevectors."]}, "run_times": {"this_property": ["Drawing of randomly displaced supercells: 2 s on 4 vCPUs (AMD EPYC).", "r²SCAN single point, 76 runs: from 8 s (54 atoms, 2×2×2 k-mesh) to 23 s (90 atoms, 2×2×2 k-mesh) on 16 vCPUs (AMD EPYC), summing to 17 min.", "r²SCAN single point, 6 runs (54 atoms, 6 k-points): 21 to 26 s each on 4 vCPUs (AMD EPYC), summing to 2.4 min.", "r²SCAN DFPT permittivity and Born charges with their ground state (18 atoms, 48 k-points, further k-points of its own for the field's response): 16 s on 16 vCPUs (AMD EPYC).", "phono3py and FourPhonon, phonon Boltzmann transport with three-phonon scattering and randomly sampled four-phonon processes, after a fit of force constants to given forces (18 atoms, 405 three-phonon q-points): 4.2 min on 16 vCPUs (AMD EPYC).", "Together these used 5.8 vCPU-hours."]}}